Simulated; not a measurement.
{"formula": "Sc3Pd4Ga2", "space_group": "C2/m", "property": "orbital make-up of the electronic states", "method": {"name": "r²SCAN, with Löwdin's projections of the states", "program": "our DFT code", "known_error": "In our tests on 61 crystals, our DFT code and VASP agreed within 0.05 eV on a centre and 1 point on a share nine times in ten, but another choice of orbitals often changes a share by 10 to 60% of itself, and typically moves a centre by 0.1 eV, or by 0.3 for an early metal's d and 0.7 for a metal's p."}, "notes": ["Our DFT code projects the states on free atoms' orbitals, made orthogonal by Löwdin's method, and our own script averages over energy, so counts and shares are approximate.", "A shell's centre is the mean energy of the middle 80% of its filled states, over all its element's atoms, and its marks are the means around their 10% and 90% points. Its count includes its share of the bonds, so a formally empty shell has one too.", "Energies are from the Fermi level, and states are counted down to −12 eV, or −17 for Sc 3d, Ga 4s and Ga 4p. A shell may have gaps between its marks, so its centre is a mean and needn't be a level. Weight in a distant band can pull a mark far out, and the centre too.", "Densities of states are of both spins, and are converged to about 5%, except beside narrow peaks and in dips. Those at the Fermi level are averaged over about 0.1 eV, so beside a steep edge they take in its tail.", "The rest of the states lies in shells that aren't named, such as most elements' outer s, or in no orbital, as between the atoms. Most metals' empty p shells aren't projected on, so their neighbours' counts and shares take in part of that weight.", "The d shell of Sc is wide enough to take in part of the neighbours' states, so its weight in the filled states and at the Fermi level can be too high."], "values": {"filled_shells": {"Sc 3d": {"electrons_per_atom": 1.7, "centre_eV": -2.37, "lower_mark_eV": -5.1, "upper_mark_eV": -0.3}, "Pd 4d": {"electrons_per_atom": 9.3, "centre_eV": -3.69, "lower_mark_eV": -4.9, "upper_mark_eV": -2.4}, "Ga 4s": {"electrons_per_atom": 1.3, "centre_eV": -6.76, "lower_mark_eV": -8.2, "upper_mark_eV": -1.9}, "Ga 4p": {"electrons_per_atom": 2.5, "centre_eV": -2.84, "lower_mark_eV": -5.2, "upper_mark_eV": -0.4}}, "states_at_the_fermi_level_per_eV_per_atom": 0.46, "mean_states_per_eV_per_atom_in_ranges_from_the_fermi_level": {"−1.5 to 0 eV": 0.47, "−0.3 to 0 eV": 0.43, "0 to 0.3 eV": 0.51, "0 to 1.5 eV": 0.67}, "shares_at_the_fermi_level_percent": {"Sc 3d": 45, "Ga 4p": 24, "Pd 4d": 16, "Ga 4s": 1, "the rest": 14}, "states_at_the_fermi_level_per_eV_per_atom_of_its_element": {"Sc 3d": 0.62, "Pd 4d": 0.17, "Ga 4s": 0.023, "Ga 4p": 0.5}}, "structure": {"cell": {"a": 8.632, "b": 4.306, "c": 8.475, "beta": 92.33}, "sites": [["Sc", "2a", 0, 0, 0], ["Sc", "4i", 0.3652, 0, 0.5996], ["Pd", "4i", 0.0708, 0, 0.6442], ["Pd", "4i", 0.3048, 0, 0.9049], ["Ga", "4i", 0.3392, 0, 0.2076]], "relaxed_in": "r²SCAN", "starting_structure": "a calculated one from the Alexandria database"}, "ground_state": {"method": "r²SCAN", "program": "our DFT code", "energy_above_hull_meV_per_atom": 85, "magnetic_order": "none"}, "notes_on_the_results": {"notes": ["Within 1.5 eV of the Fermi level the density of states, per eV and atom and averaged over about 0.1 eV, is highest (0.99) at +1.00 eV. Within 1.5 eV of the Fermi level it is lowest (0.36) at −1.20 eV."]}, "run_times": {"this_property": ["Our DFT code, r²SCAN single point with density of states (9 atoms, 405 k-points, 2,312-point k-mesh for the density of states): 40 s on 16 vCPUs (AMD EPYC)."]}}